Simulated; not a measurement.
{"formula": "HfO2", "space_group": "P4_2/nmc", "property": "core-level shift in X-ray photoemission", "of": {"line": "O 1s", "reference": "IrO₂, in space group 136"}, "method": {"name": "r²SCAN without spin–orbit coupling, with a core electron taken out of one atom in a supercell of 48 atoms, and the valence electrons relaxed (ΔSCF). Our own script subtracts the reference crystal's result", "program": "VASP 6.6.1, with our DFT code and pydefect 0.10.1 for a charged supercell's images", "known_error": "In our tests on 16 lines of oxides with a gap, 11 shifts were 0.4 to 1.5 eV above the measured ones, by 1.1 on average, and the others, which were Ti's and those of the narrow-gap Bi₂O₂Se, were up to 0.8 below them."}, "notes": ["The hole leaves the supercell charged. The screening part includes a correction of +0.54 eV for its periodic images, with the electrons' permittivity of 4.4 to 4.9 that our DFT code gives in r²SCAN.", "Counted from the valence band's top, as the known error's measurements of such crystals are too, a shift tells as much of that top as of the atom's charge. Counted from the Fermi level, as most spectra are, the line would lie higher by up to that top's real distance from the conduction band. The top is r²SCAN's, whose error differs between kinds of state, so a small shift between two crystals with unlike tops may be the functional's.", "A positive shift is a higher binding energy than the reference's. The initial-state part is from the level's depth in the ground state, and the screening part is positive where the hole is screened less well than in the reference. Satellites, vibrations and surfaces are left out.", "The level's depth is from the crystal's own cell, and the screening part from two runs of the supercell with the same settings, with the hole and without. There the hole's atom is a species of its own, and the others may have softer PAW files.", "The reference was calculated at its measured structure.", "The remaining notes are on the crystal's structure and ground state.", "The gap in r²SCAN is typically 20 to 30% too narrow, by our tests."], "values": {"binding_energy_from_the_valence_band_top_eV": 527.81, "binding_energy_shift_eV": -2.19, "initial_state_part_eV": -3.85, "screening_part_eV": 1.66, "counted_from": "the valence band's top", "reference_counted_from": "the Fermi level"}, "structure": {"origin_choice": 2, "cell": {"a": 3.577, "c": 5.203}, "sites": [["Hf", "2a", 0.75, 0.25, 0.75], ["O", "4d", 0.25, 0.25, 0.0539]], "relaxed_in": "r²SCAN", "starting_structure": "a calculated one from the Materials Project"}, "ground_state": {"method": "r²SCAN", "program": "our DFT code", "energy_above_hull_meV_per_atom": 48, "magnetic_order": "none"}, "notes_on_the_results": {"notes": ["The remaining notes are on the crystal's structure and ground state.", "The crystal lies 48 meV per atom above another structure of this formula, a measured one (COD 1528988) in space group P2_1/c."]}, "run_times": {"this_property": ["Our DFT code, r²SCAN DFPT permittivity and Born charges with their ground state (6 atoms, 150 k-points, further k-points of its own for the field's response): 22 s on 4 vCPUs (Intel Xeon).", "pydefect, image-charge correction: 2 s on 4 vCPUs (Intel Xeon).", "Its runs, timed or not, include those on its reference."]}}